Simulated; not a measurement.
{"material": "amorphous Zn₃₃Ga₃₀In₂₃Al₁₄ oxide", "nominal_atomic_percent": {"Al": 6.0, "Ga": 12.85, "In": 9.85, "O": 57.17, "Zn": 14.13}, "how_its_cells_were_made": "The learned potential PET-MAD-S 1.6 cooled 6 melts of about 99 atoms (starting temperature 3000 to 3700 K) at 65 to 82 K/ps, with its pressure corrected to DFT's, to 45% of their starting temperature, and then to 300 K in a few ps. VASP, in r²SCAN+rVV10 without spin, then relaxed each glass's atoms and volume at 0 K. Springs kept the hot anions from pairing. So fast a quench leaves more disorder than a real glass has, and the composition may really crystallise or unmix.", "cell": "Number 6 of 6. One cell's values scatter about the glass's.", "atoms_in_the_cell": {"Al": 6, "Ga": 13, "In": 9, "O": 56, "Zn": 14}, "structure": {"method": "A learned potential's quench, last relaxed in r²SCAN+rVV10 by our DFT code.", "cubic_cell_side_angstrom": 10.661, "positions_angstrom": {"Al": [[9.14, 1.98, 2.44], [5.27, 0.82, 4.64], [1.28, 3.67, 2.28], [5.8, 9.34, 2.67], [0.21, 9.19, 6.43], [1.85, 3.2, 9.82]], "Ga": [[8.67, 10.6, 8.28], [7.57, 4.38, 1.25], [6.8, 6.45, 7.57], [3.84, 6.97, 8.01], [10.3, 8.25, 0.68], [8.45, 3.75, 7.68], [4.17, 4.8, 6.2], [2.73, 6.28, 2.07], [0.53, 1.49, 7.37], [4.62, 4.54, 10.52], [1.92, 6.62, 9.86], [10.06, 5.06, 10.18], [3.63, 9.04, 0.67]], "In": [[1.59, 6.71, 5.27], [8.24, 0.65, 5.55], [5.92, 9.64, 8.77], [1.18, 0.59, 1.16], [5.14, 2.24, 7.45], [6.46, 6.22, 3.77], [9.09, 6.17, 5.6], [2.43, 1.73, 4.63], [6.76, 7.33, 0.28]], "O": [[8.08, 2.56, 1.15], [0.76, 2.23, 5.74], [8.58, 3.91, 5.81], [9.1, 5.38, 1.04], [9.24, 3.67, 9.32], [8.16, 1.79, 3.86], [1.12, 5.36, 1.88], [8.5, 6.4, 3.68], [1.11, 1.9, 9.0], [4.92, 1.91, 3.33], [3.67, 3.05, 6.31], [6.83, 3.08, 8.25], [9.88, 9.32, 8.03], [3.57, 3.27, 9.51], [6.1, 9.91, 4.35], [1.2, 4.83, 9.73], [6.72, 4.28, 2.85], [6.61, 10.53, 1.73], [1.59, 0.18, 3.21], [6.15, 7.65, 2.34], [2.91, 10.63, 0.0], [10.58, 6.95, 9.96], [0.18, 5.37, 4.63], [2.93, 7.09, 3.67], [9.74, 0.42, 1.93], [3.76, 0.33, 5.36], [0.35, 9.78, 10.6], [9.28, 1.44, 7.34], [5.54, 2.62, 0.28], [9.81, 9.97, 5.2], [6.98, 7.07, 5.8], [1.36, 10.44, 7.28], [4.06, 9.47, 2.41], [2.5, 3.42, 3.51], [3.97, 4.97, 1.59], [0.05, 8.11, 2.46], [10.51, 7.41, 6.52], [10.42, 3.06, 2.92], [5.19, 4.84, 4.7], [2.3, 7.99, 8.62], [5.17, 8.65, 10.44], [6.41, 5.26, 0.05], [8.49, 8.43, 0.51], [1.75, 8.82, 5.41], [4.66, 0.58, 8.52], [1.56, 2.64, 0.86], [4.67, 8.55, 7.23], [2.89, 6.01, 6.67], [3.74, 6.05, 9.66], [5.24, 5.58, 7.57], [7.15, 7.78, 8.8], [7.62, 0.31, 9.71], [6.32, 1.76, 5.71], [8.52, 5.75, 7.7], [7.26, 10.1, 7.06], [2.41, 7.61, 0.78]], "Zn": [[4.13, 1.45, 10.21], [7.33, 2.3, 9.95], [6.22, 8.82, 5.94], [7.04, 3.31, 4.56], [8.28, 10.31, 0.82], [2.62, 9.13, 3.65], [3.14, 9.68, 6.66], [10.33, 3.51, 4.85], [1.56, 9.77, 9.13], [10.45, 9.79, 3.41], [10.14, 6.15, 2.7], [6.13, 1.7, 1.86], [9.43, 7.49, 8.4], [4.43, 3.82, 3.12]]}}, "density": {"method": "The volume that VASP's r²SCAN+rVV10 gave after the learned potential's quench.", "known_error": "It was 4% from the measured density (root mean square) in 45 oxide glasses and dense films.", "g_per_cm3": 5.36}, "thermal_conductivity": {"method": "Calculated by the harmonic theory of Allen and Feldman, in r²SCAN+rVV10 without spin, by our plane-wave PAW DFT code. That relaxed the cell's atoms again at its volume, to 0.003 eV/Å, and found its force constants by perturbation theory, at 500 eV and Γ. They were interpolated to 4×4×4 wavevectors, with the long-ranged forces of the Born charges. A mode's diffusivity sums its couplings to the others by the heat flux, and we gave that sum's delta function a Gaussian's standard deviation of 1.1 meV, which is four spacings of the lower half of the modes. The modes have Bose–Einstein statistics, and the structure is frozen at every temperature. Anharmonicity, the long free paths of sound waves, any electrons' heat and a film's interfaces are left out.", "known_error": "It usually reads low, and it failed its check on films. For about 55 bulk oxide glasses at room temperature, it gave a median 0.8 of the measured value, and 0.65 to 1.1 for eight in ten. About a quarter of those were measured as diffusivities, which we multiplied by our own heat capacities. For 19 oxide and nitride films the median was 0.8 too, but that range was 0.5 to 1.6, and it predicted the changes between one laboratory's films no better than assuming none. In–Zn and In–Ga–Zn oxides read 0.45 to 0.75, and no oxide of Hf or Zr could be checked. Other temperatures are nearly unchecked, and the cold values can be much lower still, as Si₃N₄'s was at 100 K.", "at_300_k_w_per_m_k": 0.746, "along_x_y_and_z_at_300_k_w_per_m_k": [0.743, 0.719, 0.776], "by_temperature_w_per_m_k": {"100 K": 0.432, "150 K": 0.561, "200 K": 0.647, "250 K": 0.705, "300 K": 0.746, "400 K": 0.796, "500 K": 0.824, "600 K": 0.84}}, "dielectric_response": {"method": "Perturbation theory in r²SCAN+rVV10 by our DFT code, on a shifted 2×2×2 mesh, with the ions' part from the harmonic modes at Γ. One soft mode can dominate that part in a cell.", "known_error": "These weren't themselves checked against measurements. In 356 oxide cells both constants were a median 2% above those of a method in VASP, whose static constant erred by about 25% against measured oxides. That one was 1.6 to 1.8 times too high for five of nine films with much La or Zr, and only 0.4 to 0.6 of the four highest measured constants, those of Nb₂O₅, SrTa₂O₆, LaLuO₃ and a bismuth borate.", "electronic_dielectric_constant": 3.74, "static_dielectric_constant": 12.6, "mean_born_charges_e": {"Al": 2.73, "Ga": 2.85, "In": 3.14, "O": -2.0, "Zn": 2.15}}, "run_times": ["r²SCAN+rVV10 relaxation, perturbation theory with a field and Allen–Feldman sums in our DFT code (98 atoms): 513 s on 16 vCPUs (AMD EPYC)."]}